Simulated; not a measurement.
{"formula": "MnCN2", "space_group": "R-3m", "property": "phonon spectrum", "method": {"name": "harmonic phonons by finite displacements in r²SCAN", "program": "The DFT code for the forces and phonopy 4.13 for the interpolation, with our own scripts for the force constants and sums", "known_error": "In our tests of r²SCAN on magnetic insulators, mostly with a U, the highest optical frequency at Γ, without any longitudinal shift, was typically 1% from the measured one and at worst 35% (17 crystals), and the entropy, which lacks the spins' part, up to 22% too low (4)."}, "notes": ["The force constants are from frozen waves at 8 distinct wavevectors, on a superlattice that is at least 12 Å across.", "The LO–TO splitting is from Born charges and ε∞ found by perturbation theory with PBEsol+U, on the crystal as relaxed in PBEsol+U, with a U of 3.9 eV on Mn, so the longitudinal modes and the highest frequency are less sure than the rest.", "The optical frequencies at Γ are without the shift of the longitudinal modes.", "The sums over the modes are given whether or not the crystal survives to each temperature, and leave out anharmonicity, thermal expansion and the spins' part.", "An instability between the calculated wavevectors could be missed, as could a weak one to a uniform strain.", "The Debye temperature is that of a Debye spectrum with the same mean frequency, and can lie far from the usual one, which rests on the sound waves.", "The dispersion's lines are in the reciprocal axes of the conventional cell, and run from Γ up to the wave that doubles the primitive cell. A point with * is interpolated, which is least sure for the lowest branches, and can make a real mode imaginary. At ζ = 0 the longitudinal modes have their shift for that direction.", "Wavevectors q are in the reciprocal axes of the conventional cell.", "The remaining notes are on the crystal's structure and ground state.", "A real form can lie above another if it is made at high pressure or temperature. DFT can also misrank two forms, as r²SCAN puts rutile above anatase, and hcp Co above bcc.", "r²SCAN can choose the wrong magnetic order, or give one to a crystal that really has none."], "caution": "The crystal's structure or ground state is in some doubt; see the notes after the results.", "structure": {"cell": {"a": 3.325, "c": 14.279}, "sites": [["Mn", "3a", 0, 0, 0], ["C", "3b", 0, 0, 0.5], ["N", "6c", 0, 0, 0.4139]], "relaxed_in": "r²SCAN", "starting_structure": "a measured one from the Crystallography Open Database"}, "values": {"has_imaginary_modes": false, "highest_frequency_cm-1": 2207, "optical_frequencies_at_gamma_cm-1": [209, 209, 215, 215, 278, 625, 625, 1296, 2057], "highest_longitudinal_frequency_at_gamma_cm-1": 2207, "frequencies_at_zone_boundary_cm-1": {"q = (0, 0, 3/2)": [46, 46, 191, 191, 228, 228, 247, 346, 624, 624, 1283, 2196], "q = (0, 1/2, 1)": [121, 127, 202, 214, 255, 269, 320, 382, 634, 661, 1283, 2026], "q = (1/2, 0, 1/2)": [136, 155, 189, 209, 256, 284, 339, 342, 633, 661, 1289, 2016]}, "dispersion_cm-1": {"(ζ, 0, 0)": {"ζ = 0": [0, 0, 0, 209, 215, 215, 278, 335, 625, 641, 1296, 2057], "ζ = 3/8*": [115, 124, 199, 221, 237, 271, 310, 361, 632, 659, 1290, 2013], "ζ = 3/4": [102, 140, 189, 198, 260, 263, 279, 335, 629, 647, 1285, 2102], "ζ = 9/8*": [68, 90, 191, 203, 208, 224, 268, 343, 627, 630, 1287, 2165], "ζ = 3/2": [121, 127, 202, 214, 255, 269, 320, 382, 634, 661, 1283, 2026]}, "(ζ, ζ, 0)": {"ζ = 0": [0, 0, 0, 209, 215, 215, 278, 335, 625, 641, 1296, 2057], "ζ = 1/6*": [99, 112, 184, 211, 244, 249, 322, 335, 633, 653, 1290, 2022], "ζ = 1/4": [129, 160, 200, 227, 252, 272, 335, 342, 641, 655, 1289, 2007], "ζ = 1/3*": [142, 183, 212, 217, 273, 281, 329, 349, 650, 651, 1283, 2010], "ζ = 1/2": [121, 127, 202, 214, 255, 269, 320, 382, 634, 661, 1283, 2026]}, "(0, 0, ζ)": {"ζ = 0": [0, 0, 0, 209, 209, 215, 215, 391, 625, 625, 1296, 2207], "ζ = 3/8*": [19, 19, 88, 204, 204, 219, 219, 386, 625, 625, 1295, 2206], "ζ = 3/4*": [34, 34, 166, 197, 197, 224, 224, 372, 625, 625, 1290, 2202], "ζ = 9/8*": [43, 43, 193, 193, 224, 227, 227, 355, 624, 624, 1285, 2198], "ζ = 3/2": [46, 46, 191, 191, 228, 228, 247, 346, 624, 624, 1283, 2196]}}, "density_of_states": {"bin_width_cm-1": 200, "percent_of_modes": [23, 44, 0, 17, 0, 0, 8, 0, 0, 0, 8, 0]}, "mean_frequency_cm-1": 537, "mean_frequency_by_element_cm-1": {"Mn": 175, "C": 847, "N": 563}, "debye_temperature_of_the_mean_frequency_K": 1031, "widest_gap_cm-1": 711, "branch_groups": [{"branches": 8, "range_cm-1": [0, 391], "kinetic_energy_percent": {"N": 50, "Mn": 37, "C": 13}}, {"branches": 2, "range_cm-1": [624, 661], "kinetic_energy_percent": {"C": 64, "N": 36}}, {"branches": 1, "range_cm-1": [1281, 1296], "kinetic_energy_percent": {"N": 100}}, {"branches": 1, "range_cm-1": [2007, 2207], "kinetic_energy_percent": {"C": 72, "N": 28}}], "zero_point_energy_meV_per_atom": 99.9, "vibrational_free_energy_meV_per_atom": {"50 K": 100, "100 K": 99, "200 K": 90, "298 K": 75, "600 K": -4, "1000 K": -159}, "vibrational_entropy_J_per_K_mol_atoms": {"50 K": 0.9, "100 K": 4.1, "200 K": 11.7, "298 K": 18.0, "600 K": 31.4, "1000 K": 42.6}, "isochoric_heat_capacity_J_per_K_mol_atoms": {"50 K": 2.3, "100 K": 7.7, "200 K": 14.1, "298 K": 17.1, "600 K": 21.0, "1000 K": 23.0}, "isochoric_specific_heat_at_298_K_J_per_g_K": 0.719, "mean_on_site_force_constant_N_per_m": {"Mn": 114, "C": 852, "N": 474}, "rms_displacement_along_one_axis_at_298_K_Å": {"Mn": 0.087, "C": 0.084, "N": 0.096}, "rms_displacement_along_one_axis_at_0_K_Å": {"Mn": 0.045, "C": 0.057, "N": 0.062}, "rms_displacement_by_axis_at_298_K_Å": {"Mn": {"c": 0.082, "perpendicular to c": 0.09}, "C": {"c": 0.069, "perpendicular to c": 0.09}, "N": {"c": 0.071, "perpendicular to c": 0.106}}}, "ground_state": {"method": "r²SCAN", "program": "dft", "energy_above_hull_meV_per_atom": 6, "magnetic_order": "antiferromagnetic"}, "notes_on_the_results": {"notes": ["The zone's boundary is listed only where a wave doubles the cell. The softest mode there has 66% of its kinetic energy on Mn and 34% on N, and moves the atoms mostly perpendicular to c.", "The forces are those of its calculated antiferromagnetic order at 0 K.", "The remaining notes are on the crystal's structure and ground state.", "The crystal lies 6 meV per atom above another structure of this formula, one from our own calculations in space group P6_3/mmc.", "Without a U, the gap in r²SCAN of a compound with moments on an open d shell can be several times too narrow."]}, "run_times": {"this_property": ["r²SCAN single point (8 atoms, 432 k-points, spin-polarised): 15 s on 4 vCPUs (AMD EPYC).", "r²SCAN single point, 34 runs (spin-polarised): from 9 s (8 atoms, 432 k-points) to 42 s (32 atoms, 108 k-points) on 16 vCPUs (AMD EPYC), summing to 13 min.", "PBEsol+U single point, 2 runs (8 atoms, spin-polarised): 5 s (98 k-points) and 8 s (432 k-points) on 4 vCPUs (AMD EPYC).", "PBEsol+U relaxation (8 atoms, 98 k-points, spin-polarised, 6 steps): 8 s on 4 vCPUs (AMD EPYC).", "PBEsol+U single point with band energies, 2 runs (8 atoms, 432 k-points, spin-polarised): 8 s (bands at 31 k-points) and 13 s (bands at 89 k-points) on 4 vCPUs (AMD EPYC).", "PBEsol+U DFPT permittivity and Born charges with their ground state (8 atoms, 98 k-points, 128-point k-mesh for the field's response in a reduced basis, 864-point k-mesh for the sum of the electric susceptibility, spin-polarised): 3.3 min on 4 vCPUs (AMD EPYC).", "phonopy, phonon spectrum and thermal properties from given force constants (4 atoms): 3 s on 4 vCPUs (AMD EPYC).", "phonopy, phonon density of states from given force constants (4 atoms): 2 s on 4 vCPUs (AMD EPYC).", "phonopy, phonon dispersion from given force constants (4 atoms): 2 s on 4 vCPUs (AMD EPYC).", "Together these used 3.8 vCPU-hours."]}}